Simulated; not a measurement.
{"formula": "Cu2TiSn", "space_group": "Pmmn", "property": "optical response and colour of a metal", "method": {"name": "r²SCAN", "program": "dft", "known_error": "In our tests on 21 metals, its reflectance near 633 nm missed the measured one by 4 percentage points in the median, but by 19 to 28 in copper, TiN and AuAl₂, and in an earlier test by 38 in VN."}, "notes": ["The spectrum is that of independent particles, without local fields or spin–orbit coupling. The free electrons' damping isn't calculated, but taken as 0.1 eV. The transitions between bands are smeared by 0.1 eV, and their lifetimes, which would smooth peaks and dips, are left out.", "A reflectance is a flat surface's at normal incidence, and the colour is that of its mirror reflection in daylight. They and ε are means over polarisations. The film is free-standing and has that mean ε, and the sunlight is AM1.5G. The sphere is far smaller than the wavelength, and a value for a range is a mean over photon energy. The dip is the lowest clear local minimum from 390 to 750 nm, and its place is only rough.", "r²SCAN puts the filled d bands of Cu too high, so any transitions from them begin too low, in a true metal by some tenths of an eV.", "The lowest plasmon is taken as the first energy at which ε₁ rises through zero with an ε₂ under 2, or under 5 if that zero is sharp. The strongest peak of energy loss can lie far higher. Over 8 eV ε₁ often grazes zero, so the plasmon can be many eV wide, and another zero could have counted. Its energy hasn't been tested against measurement."], "values": {"unscreened_plasma_energy_of_free_electrons_eV": 3.71, "least_unscreened_plasma_energy_over_polarisations_eV": 2.82, "polarisation_of_plasmon_and_onset": "along b", "lowest_plasmon_eV": 14.58, "interband_onset_eV": null, "reflectance_percent": {"450 nm": 40, "550 nm": 43, "633 nm": 49, "650 nm": 50}, "permittivity_at_633_nm": {"ε1": 0.43, "ε2": 15}, "dip_in_reflectance": {"wavelength_nm": 470, "reflectance_percent": 39}, "interband_ε2": {"0.5 eV": 52, "0.75 eV": 36, "1 eV": 35, "1.25 eV": 23, "1.5 eV": 20, "2 eV": 15, "3 eV": 13, "5 eV": 12}, "colour_CIELAB": {"L*": 72, "a*": 4, "b*": 4, "C*": 6}, "sunlight_absorbed_by_an_opaque_piece_percent": 47, "daylight_through_a_10_nm_film_percent": 33, "width_of_hyperbolic_range_eV": 0.0, "absorption_of_a_small_sphere_in_water_um2_per_um3": {"400 to 700 nm": 15, "700 to 1350 nm": 6.1}, "mean_interband_ε2_from_800_to_2500_nm": 32}, "structure": {"origin_choice": 2, "cell": {"a": 4.198, "b": 5.538, "c": 5.397}, "sites": [["Cu", "4e", 0.25, 0.5219, 0.1663], ["Ti", "2a", 0.25, 0.25, 0.6175], ["Sn", "2b", 0.25, 0.75, 0.7376]], "relaxed_in": "r²SCAN", "starting_structure": "a calculated one from the Alexandria database"}, "ground_state": {"method": "r²SCAN", "program": "dft", "energy_above_hull_meV_per_atom": 104, "magnetic_order": "none"}, "notes_on_the_results": {"notes": ["The free electrons' plasma energy is 3.71 eV (2.8 along a, 4.2 along b and 4.0 along c). The plasmon is given for light polarised along b, where the crystal conducts best. That polarisation's ε₁ first rises through zero at 1.28 eV, but with an ε₂ of 16 that is too damped to count as a plasmon. The lowest zero that is sharp, or has little loss, is the plasmon at 14.58 eV.", "Up to 8 eV, the mean ε₂ of the transitions between bands has a local peak of 16 at 3.7 eV. For light polarised along b, the ε₂ of the transitions between bands is already over 1 at 0.3 eV, the lowest energy that is looked at, so no onset is given. A clear window, in which it stays under 1 just above the plasmon, is looked for only where the plasmon lies under 5 eV.", "At 633 nm, by axis, ε is 0.95 + 18i along a, 2.0 + 18i along b and −1.7 + 10i along c. Depending on the polarisation, it reflects 51% along a, 50% along b and 46% along c, a contrast of 5 points.", "The absorption of a small sphere of it in water has no strong, clear peak between 0.5 and 5 eV, but rises to 43 μm² per μm³ by 5 eV. The sphere's plasmon needs ε₁ near −3.5 and a small ε₂.", "From 0.41 eV to 2.08 eV, ε₁ is negative for one polarisation and positive for another, and that is the widest of several such stretches. But to count as hyperbolic it has to be larger in size than ε₂ in both, and no such range is 0.05 eV wide. Within that stretch it comes nearest at 0.74 eV, where ε is 20 + 33i along a, −24 + 38i along b and −20 + 50i along c."]}, "run_times": {"this_property": ["r²SCAN single point with independent-particle optics (8 atoms, 480 k-points, 240-point k-mesh for the optics, 115 bands, k·p interpolation between the k-points): 2.2 min on 4 vCPUs (Intel Xeon)."]}}